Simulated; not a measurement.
{"formula": "Mn6(P3O10)(P2O7)2", "space_group": "P2_1/m", "property": "magnetic ground state among collinear orders", "method": {"name": "r²SCAN+U (U = 1.7 eV on Mn)", "program": "dft", "known_error": "On oxides and halides with a U in our tests, it told rightly whether a magnet has a net moment or is an antiferromagnet in 158 of 184, missed measured ordered moments by 0.3 μB on average, and gave an order to 10 of 11 that really have none. Its competing phases and elements may have used any of our builds. Put on one zero, their energies agreed within 0.13 meV per atom in nine of ten, but about one magnetic run in fifty ended in another state."}, "notes": ["The moments are spins alone, and a site's is that within a sphere whose radius is about 0.4 of its atom's shortest bond.", "A label such as Mn1 counts that element's sites, in the structure's order.", "The polarisation is averaged over about 0.1 eV."], "caution": "Some of these results are doubtful; see the notes after them.", "values": {"magnetic_order": "ferromagnetic", "kind_of_order_is_decided_in_this_method": false, "net_moment_μB_per_formula_unit": 29.0, "magnetisation_T": 0.76, "site_moments_μB": {"Mn1": 4.02, "Mn2": 4.09, "Mn3": 4.19, "O1": 0.03, "O8": 0.03, "O9": 0.04}, "spin_polarisation_at_fermi_level_percent": 100, "whole_band_gap_of_the_insulating_spin_eV": 5.87, "list_of_orders": [{"order": "parallel spins", "energy_meV_per_magnetic_atom": 0}, {"order": "spins opposed in none of the Mn2–Mn3 pairs at 3.26 Å, none of the Mn1–Mn3 pairs at 3.41 Å, all of the Mn1–Mn1 pairs at 3.45 Å and none of the Mn2–Mn2 pairs at 3.84 Å", "energy_meV_per_magnetic_atom": 0.8}, {"order": "spins opposed in none of the Mn2–Mn3 pairs at 3.26 Å, none of the Mn1–Mn3 pairs at 3.41 Å, half of the Mn1–Mn1 pairs at 3.45 Å and half of the Mn2–Mn2 pairs at 3.84 Å", "energy_meV_per_magnetic_atom": 1.5}, {"order": "spins opposed in all of the Mn2–Mn3 pairs at 3.26 Å, none of the Mn1–Mn3 pairs at 3.41 Å, all of the Mn1–Mn1 pairs at 3.45 Å and all of the Mn2–Mn2 pairs at 3.84 Å", "energy_meV_per_magnetic_atom": 12.5}]}, "structure": {"cell": {"a": 5.354, "b": 26.887, "c": 6.469, "beta": 107.47}, "sites": [["Mn", "4f", 0.142, 0.1858, 0.2885], ["Mn", "4f", 0.2081, 0.0499, 0.6868], ["Mn", "4f", 0.1931, 0.6005, 0.0817], ["P", "2e", 0.5693, 0.25, 0.0995], ["P", "4f", 0.2674, 0.1693, 0.8155], ["P", "4f", 0.3038, 0.0245, 0.204], ["P", "4f", 0.3121, 0.6077, 0.6202], ["O", "2e", 0.3848, 0.25, 0.2354], ["O", "2e", 0.8601, 0.25, 0.2108], ["O", "4f", 0.086, 0.1659, 0.9586], ["O", "4f", 0.1394, 0.1928, 0.5999], ["O", "4f", 0.1353, 0.0477, 0.9928], ["O", "4f", 0.1669, 0.0259, 0.3774], ["O", "4f", 0.1348, 0.5941, 0.3934], ["O", "4f", 0.1479, 0.6248, 0.7636], ["O", "4f", 0.4053, 0.1199, 0.8059], ["O", "4f", 0.404, 0.5272, 0.1717], ["O", "4f", 0.427, 0.5549, 0.7226], ["O", "4f", 0.4688, 0.1415, 0.3837], ["O", "4f", 0.5141, 0.2035, 0.9443]], "relaxed_in": "r²SCAN+U (U = 1.7 eV on Mn)", "starting_structure": "a calculated one from the Materials Project"}, "ground_state": {"method": "r²SCAN+U", "program": "dft", "energy_above_hull_meV_per_atom": 3}, "notes_on_the_results": {"notes": ["By their coarse meshes of k-points, the list's energies can be several meV off.", "The magnetic order is undecided, since the lowest states are too close to rank with confidence. One of them has opposed spins and no net moment, and the values are for another.", "This is the lowest state found from 52 collinear starts. The list's distances and energies, per Mn, are from rougher runs with fewer k-points, on the structure relaxed from parallel spins. With the full k-points, and relaxed only where that promised a gain, the best other state lies 0.8 meV per Mn higher. The list leaves out further states, from +2.3 up.", "The electrons with a U may settle in several states, and this is the lowest that a search found in this cell.", "The ground state's Fermi level lies about 0.2 eV below a gap of about 3.8 eV, with 2 holes between them for every 74 atoms. A functional without exact exchange, or a high symmetry, can spread out a carrier that the real crystal traps. It is a half-metal, with its gap in the minority spin.", "The crystal comes out as a metal with its U, which suits insulators: a U favours moments, and an order of charges or orbitals that would open a gap can be missed."]}}